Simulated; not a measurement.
{"formula": "V12AuGe3", "space_group": "Pmmm", "property": "Bader charges", "method": {"name": "r²SCAN, with Bader's analysis of the density", "program": "our DFT code", "known_error": "In our tests on over 100 crystals, our DFT code's and VASP's mean charges of an element differed by 0.01 e in the median, and by about 0.3 e at most, in perchlorates, where our DFT code's match a calculation with all the electrons."}, "notes": ["Sites are numbered by element in the order of the structure's list, and are given only where an element's atoms differ by 0.05 e or more.", "A Bader charge is not an oxidation state: in a salt it's usually smaller, and in an alloy it also counts how the atoms share the space.", "Our own script averages the atoms' charges, and gives any maximum of the density on a bond between two like atoms of a non-metal or metalloid to those atoms.", "Electrons between the atoms, as in an electride, count as an atom's unless the density has a maximum there.", "The values leave out spin–orbit coupling.", "The remaining notes are on the crystal's structure and ground state.", "r²SCAN can give a metal moments that are too large, or that the real one lacks, and can choose the wrong order."], "caution": "The crystal's structure or ground state is in some doubt; see the notes after the results.", "structure": {"cell": {"a": 4.812, "b": 4.772, "c": 9.539}, "sites": [["V", "2m", 0, 0.248, 0], ["V", "2n", 0, 0.2549, 0.5], ["V", "2s", 0.5, 0, 0.1256], ["V", "2s", 0.5, 0, 0.3706], ["V", "4x", 0.2477, 0.5, 0.2558], ["Au", "1f", 0.5, 0.5, 0], ["Ge", "1h", 0.5, 0.5, 0.5], ["Ge", "2q", 0, 0, 0.2524]], "relaxed_in": "r²SCAN", "starting_structure": "a calculated one from the Alexandria database"}, "values": {"mean_charges_e": {"V": 0.52, "Au": -2.06, "Ge": -1.41}, "charges_of_unlike_sites_e": {"V1": 0.56, "V2": 0.48, "V3": 0.61, "V4": 0.44, "V5": 0.52}, "mean_basin_volumes_Å3": {"V": 11.8, "Au": 22.1, "Ge": 18.6}}, "ground_state": {"method": "r²SCAN", "program": "our DFT code", "energy_above_hull_meV_per_atom": 7, "magnetic_order": "antiferromagnetic"}, "notes_on_the_results": {"notes": ["The remaining notes are on the crystal's structure and ground state.", "In its magnetic order, a distortion shifts atoms by up to 0.01 Å, which is averaged out in the structure that is given."]}, "run_times": {"this_property": ["Our DFT code, r²SCAN single point with Bader charges (32 atoms, 224 k-points, spin-polarised): 5.3 min on 16 vCPUs (AMD EPYC)."]}}